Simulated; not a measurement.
{"formula": "Sc3SiN", "space_group": "Pm-3m", "property": "Bader charges", "method": {"name": "r²SCAN, with Bader's analysis of the density", "program": "our DFT code", "known_error": "In our tests on over 100 crystals, our DFT code's and VASP's mean charges of an element differed by 0.01 e in the median, and by about 0.3 e at most, in perchlorates, where our DFT code's match a calculation with all the electrons."}, "notes": ["A Bader charge is not an oxidation state: in a salt it's usually smaller, and in an alloy it also counts how the atoms share the space.", "Our own script averages the atoms' charges, and gives any maximum of the density on a bond between two like atoms of a non-metal or metalloid to those atoms.", "Electrons between the atoms, as in an electride, count as an atom's unless the density has a maximum there."], "values": {"mean_charges_e": {"Sc": 1.48, "Si": -2.38, "N": -2.06}, "mean_basin_volumes_Å3": {"Sc": 11.3, "Si": 33.7, "N": 13.7}}, "structure": {"cell": {"a": 4.331}, "sites": [["Sc", "3c", 0, 0.5, 0.5], ["Si", "1a", 0, 0, 0], ["N", "1b", 0.5, 0.5, 0.5]], "relaxed_in": "r²SCAN", "starting_structure": "a calculated one from the Alexandria database"}, "ground_state": {"method": "r²SCAN", "program": "our DFT code", "energy_above_hull_meV_per_atom": 81, "magnetic_order": "none"}, "run_times": {"this_property": ["Our DFT code, r²SCAN single point with Bader charges (5 atoms, 1,024 k-points): 6 s on 4 vCPUs (AMD EPYC)."]}}